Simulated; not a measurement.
{"molecule": "W(OMe)", "what": "How methoxotungsten ionises, takes up an electron and breaks into ions, in the gas", "formula": "CH3OW", "ligands": {"OMe": "methoxo"}, "about": "Each species is calculated as one molecule in vacuum, in its lowest form found. Molecules are chosen to fill series, and some have never been made.", "series": ["The ions of M(OMe), in the gas", "The ions of WX, in the gas", "The ions of WOₙ(OMe), in the gas", "The ions of W(OMe)ₙ, in the gas", "Ions by the loss of OMe from M(OMe), in the gas", "Ions by the loss of X from WX, in the gas", "Ions by the loss of OMe from WOₙ(OMe), in the gas", "Ions by the loss of OMe from W(OMe)ₙ, in the gas"], "method": {"program": "PySCF 2.15.1, with density fitting. Our own code converges most of its orbitals, by direct minimisation, moves the atoms, and does some of its sums in a faster order.", "structures": "Relaxed in ωB97X-D3(BJ) and def2-TZVP (def2-SVP on C and H past 12 atoms), with core potentials beyond Kr, and with diffuse s and p functions for an anion. Differences of its forces gave the harmonic vibrations. Hirshfeld's charges and spins rest on spherical, spin-restricted Hartree–Fock atoms in their ground configurations, with fractional fillings.", "search": "A neutral's shapes, conformers and spins were searched with the learned potential OrbMol-v2, and then with DFT. Each ion was relaxed in its likely spins, first in def2-SVP, from the neutral's structure, from forms that the potential proposed and, with up to 8 atoms, from stretched and bent ones. It's the lowest form that any start reached, even if its bonds changed. Other isomers weren't searched for, and may lie lower.", "energies": "Differences of single points on those structures, with all electrons and scalar relativity (X2C), in x2c-TZVPPall with diffuse s, p and d functions (on H, x2c-TZVPall with a diffuse s). Each electronic state is the lowest found in ωB97X-D3(BJ), and the other methods start from it. Open shells are unrestricted, and so is a singlet where that was found to lower it. The main method is ωB97M-V, whose VV10 term is added after convergence, and B2GP-PLYP is a double hybrid. Each species has the spin that is lowest in ωB97M-V, unless all three other functionals put another lower. PBE0, and r²SCAN more so, tend to spread a hole or an extra electron too widely, which makes such ions too stable. An anion counts only if it holds its electron, in ωB97M-V and at its own structure, since the energy of one that doesn't depends on the basis.", "CCSD(T)": "On BHandHLYP's determinant of the same state, in x2c-QZVPPall with diffuse s to f functions (on H, x2c-TZVPPall with diffuse s and p). The empty orbitals are cut to the natural ones with fillings over about 10⁻⁴, and MP2 adds the rest. The valence is correlated, with the outer core of groups 1 to 12 and the filled d shell of groups 13 and 14. It isn't extrapolated to a complete basis.", "shared_terms": "Every method's value includes the same spin–orbit shift, from two-component X2C with Boettger's screening, in a split-valence basis, with 30% exact and 70% non-collinear Slater exchange, whose spin part is scaled where a transition metal's spin would otherwise change. In tests that scaling itself lowered a state by up to 0.14 eV (2% of an ionisation energy), and which states had it isn't recorded. The shift can also miss much of a degenerate level's lowering, which matters most in small radicals of heavy metals. Adiabatic values and thresholds are for 0 K, with the same unscaled zero-point energies. Vertical ones have none. An affinity is positive where the anion lies below the neutral.", "neutrals_whose_search_was_refined_in_PBE0-D3(BJ)_in_dft": ["OCH3"]}, "checks_against_measurements": ["On 24 measured vertical ionisation energies of transition metals' compounds (d⁰ and d¹⁰ halides and oxides, metallocenes and two carbonyls), ωB97M-V is off by a mean of 0.22 eV (2.3%), which passes the limit of 5% that was set beforehand, as do its trends. It had no case like this one, so this counts as unchecked.", "On 23 measured adiabatic ionisation energies of transition metals' compounds (small oxides, carbonyls, Cp compounds and three monofluorides), ωB97M-V is off by a mean of 0.22 eV (2.9%), which passes the limit of 5% that was set beforehand, as do its trends. It had no case like this one, so this counts as unchecked.", "On 36 measured adiabatic electron affinities of transition metals' compounds (mostly oxides and carbonyls, with only two halides), ωB97M-V is off by a mean of 0.20 eV (9.8%), which passes the limit of 12% that was set beforehand, as do its trends. It had no case like this one, so this counts as unchecked.", "On 14 measured vertical detachment energies (two thirds of them of metal halides' closed-shell anions), ωB97M-V is off by a mean of 0.13 eV (2.7%), but that is too few to judge. It gave no value for 1 more. Its mean signed error is -2.0%, and its largest is 0.22 eV. Its differences between related molecules are 17% off, and 5 of the 5 that are clearly not zero have the right sign. The other methods' mean errors are PBE0-D3(BJ) 11.1% on 14, r²SCAN-D4 15.0% on 14, B2GP-PLYP-D3(BJ) 5.4% on 14, CCSD(T) 1.2% on 14.", "On 16 measured thresholds of dissociative ionisation (of halomethanes, three hydrides and three carbonyls), ωB97M-V is off by a mean of 0.25 eV (2.1%), which passes the limit of 3% that was set beforehand, as do its trends. It had no case like this one, so this counts as unchecked.", "Vertical affinities and the other thresholds have no check of their own."], "check_of_the_search": "120 of these molecules, of up to 25 atoms, were drawn at random and calculated again from other starts, with twice the search. Of 63 main-group ones, 59 kept their ionisation energies and adiabatic affinity within 0.05 eV (about 0.5% of an ionisation energy), and in 1 a value changed by over 0.2 eV or only one search found the ion. Of 57 with a transition metal, 54 kept their ionisation energies and adiabatic affinity within 0.05 eV (about 0.5% of an ionisation energy), and in none a value changed by over 0.2 eV or only one search found the ion.", "check_in_a_second_code": "Psi4 1.11 repeated ωB97M-V's single points for 56 small molecules drawn at random, from its own first guess and with no search for the electronic state. Of 99 adiabatic ionisation energies and affinities, 88 agree within 0.02 eV (about 0.2% of an ionisation energy, or 1% of an affinity), and 9 differ by over 0.1 eV. In 8 of those Psi4's total energies are the higher, as they would be if it stopped in a higher state. The median difference is 0.3 meV. ", "doubts": ["Some of these results are doubtful; see the notes after them."], "ionisation": {"vertical_ionisation_energy": {"eV": {"ωB97M-V": 7.25, "PBE0-D3(BJ)": 6.87, "r²SCAN-D4": 6.73, "B2GP-PLYP-D3(BJ)": 7.06, "CCSD(T)": 7.16}, "agreement": "They agree on its sign, and span 0.52 eV (7% of ωB97M-V's).", "of_which_eV": {"spin–orbit": 0.22}}, "adiabatic_ionisation_energy": {"eV": {"ωB97M-V": 7.18, "PBE0-D3(BJ)": 6.81, "r²SCAN-D4": 6.68, "B2GP-PLYP-D3(BJ)": 7.0, "CCSD(T)": 7.11}, "agreement": "They agree on its sign, and span 0.50 eV (7% of ωB97M-V's).", "of_which_eV": {"zero-point": 0.0, "spin–orbit": 0.21}}, "the_ion's_relaxation_from_the_neutral's_structure_in_ωB97M-V_eV": -0.06, "the_orbital_that_is_emptied_in_ωB97M-V": {"percent_on": {"W 6s": 85, "W 5d": 11}, "rms_radius_Å": 1.9, "without_that_electron_it_is_a": "quintet"}}, "attachment": {"vertical_electron_affinity": {"eV": {"ωB97M-V": 0.54, "PBE0-D3(BJ)": 0.67, "r²SCAN-D4": 0.74, "B2GP-PLYP-D3(BJ)": 0.46, "CCSD(T)": 0.58}, "agreement": "They agree on its sign, and span 0.28 eV (52% of ωB97M-V's).", "of_which_eV": {"spin–orbit": -0.18}}, "adiabatic_electron_affinity": {"eV": {"ωB97M-V": 0.74, "PBE0-D3(BJ)": 0.83, "r²SCAN-D4": 0.89, "B2GP-PLYP-D3(BJ)": 0.65, "CCSD(T)": 0.8}, "agreement": "They agree on its sign, and span 0.24 eV (32% of ωB97M-V's).", "of_which_eV": {"zero-point": 0.04, "spin–orbit": -0.22}}, "anion's_vertical_detachment_energy": {"eV": {"ωB97M-V": 1.19, "PBE0-D3(BJ)": 0.87, "r²SCAN-D4": 0.83, "B2GP-PLYP-D3(BJ)": 1.06, "CCSD(T)": 1.19}, "agreement": "They agree on its sign, and span 0.36 eV (30% of ωB97M-V's).", "of_which_eV": {"spin–orbit": 0.03}}, "the_ion's_relaxation_from_the_neutral's_structure_in_ωB97M-V_eV": -0.2, "the_extra_electron's_orbital_in_the_relaxed_anion_in_ωB97M-V": {"percent_on": {"W 6s": 81, "W 5d": 5, "beyond the free atoms' filled and partly filled shells": 12}, "rms_radius_Å": 2.4, "without_that_electron_it_is_a": "sextet"}}, "breaking": {"a_threshold_is": "The least energy that an electron has to bring, for two parts at rest in their lowest forms. An ion can appear later than that, since no barrier or rate of breaking is calculated, and attachment happens only at the molecule's resonances, which aren't calculated either. A negative threshold means that the step gives out energy. To break a bond into neutrals or an ion pair, an electron usually has to excite the molecule first, which can take several eV more than the energy given. Only the breaks that are listed were calculated, and another, such as one within a ligand or the loss of H2 or HX, may need less.", "breaks": [{"parts": [{"species": "W", "name": "tungsten atom", "spins": {"W": "septet", "W⁺": "sextet", "W⁻": "sextet"}, "in_ωB97M-V_eV": {"adiabatic ionisation energy": 7.57, "adiabatic electron affinity": 1.06}}, {"species": "OCH3", "name": "methoxy radical", "spins": {"OCH3": "doublet", "OCH3⁺": "singlet", "OCH3⁻": "singlet"}, "in_ωB97M-V_eV": {"adiabatic ionisation energy, to OCH3⁺ (rearranged)": 7.17, "adiabatic electron affinity": 1.46}, "notes": ["OCH3⁺ has 1 stretched or broken C–H bond (1.89 Å) and 1 new O–H contact at a bonding distance (0.98 Å).", "In the search's def2-SVP, the lowest form with the neutral's bonds is a triplet 3.5 eV higher, which may not be a minimum."]}], "thresholds": [{"bond dissociation energy at 0 K": "W(OMe) → W + OCH3", "eV": {"ωB97M-V": 4.12, "PBE0-D3(BJ)": 3.54, "r²SCAN-D4": 3.49, "B2GP-PLYP-D3(BJ)": 4.23, "CCSD(T)": 4.05}, "agreement": "They agree on its sign, and span 0.74 eV (18% of ωB97M-V's).", "of_which_eV": {"zero-point": -0.13, "spin–orbit": 0.35}}, {"dissociative ionisation": "e⁻ + W(OMe) → W⁺ + OCH3 + 2 e⁻", "eV": {"ωB97M-V": 11.69, "PBE0-D3(BJ)": 11.36, "r²SCAN-D4": 11.41, "B2GP-PLYP-D3(BJ)": 11.76, "CCSD(T)": 11.69}, "agreement": "They agree on its sign, and span 0.40 eV (3% of ωB97M-V's).", "of_which_eV": {"zero-point": -0.13, "spin–orbit": 0.05}, "dissociation_energy_of_W(OMe)⁺_into_these_in_ωB97M-V_eV": 4.51}, {"dissociative ionisation": "e⁻ + W(OMe) → W + OCH3⁺ (rearranged) + 2 e⁻", "eV": {"ωB97M-V": 11.3, "PBE0-D3(BJ)": 10.91, "r²SCAN-D4": 10.93, "B2GP-PLYP-D3(BJ)": 11.41, "CCSD(T)": 11.19}, "agreement": "They agree on its sign, and span 0.50 eV (4% of ωB97M-V's).", "of_which_eV": {"zero-point": -0.02, "spin–orbit": 0.35}, "dissociation_energy_of_W(OMe)⁺_into_these_in_ωB97M-V_eV": 4.11}, {"dissociative attachment": "e⁻ + W(OMe) → W⁻ + OCH3", "eV": {"ωB97M-V": 3.06, "PBE0-D3(BJ)": 2.79, "r²SCAN-D4": 2.8, "B2GP-PLYP-D3(BJ)": 3.22, "CCSD(T)": 2.95}, "agreement": "They agree on its sign, and span 0.43 eV (14% of ωB97M-V's).", "of_which_eV": {"zero-point": -0.13, "spin–orbit": 0.33}, "dissociation_energy_of_W(OMe)⁻_into_these_in_ωB97M-V_eV": 3.8}, {"dissociative attachment": "e⁻ + W(OMe) → W + OCH3⁻", "eV": {"ωB97M-V": 2.66, "PBE0-D3(BJ)": 2.17, "r²SCAN-D4": 2.1, "B2GP-PLYP-D3(BJ)": 2.73, "CCSD(T)": 2.51}, "agreement": "They agree on its sign, and span 0.63 eV (24% of ωB97M-V's).", "of_which_eV": {"zero-point": -0.16, "spin–orbit": 0.35}, "dissociation_energy_of_W(OMe)⁻_into_these_in_ωB97M-V_eV": 3.4}, {"ion pair": "e⁻ + W(OMe) → W⁺ + OCH3⁻ + e⁻", "eV": {"ωB97M-V": 10.23, "PBE0-D3(BJ)": 9.98, "r²SCAN-D4": 10.02, "B2GP-PLYP-D3(BJ)": 10.26, "CCSD(T)": 10.14}, "agreement": "They agree on its sign, and span 0.28 eV (3% of ωB97M-V's).", "of_which_eV": {"zero-point": -0.16, "spin–orbit": 0.05}}]}], "notes": ["In ωB97M-V the lowest dissociative ionisation here is e⁻ + W(OMe) → W + OCH3⁺ (rearranged) + 2 e⁻, at 11.30 eV. It's the lowest in the other methods too.", "Of the thresholds given, the lowest whose ion keeps its own bonds is e⁻ + W(OMe) → W⁺ + OCH3 + 2 e⁻, at 11.69 eV.", "In ωB97M-V the lowest dissociative attachment here is e⁻ + W(OMe) → W + OCH3⁻, at 2.66 eV. It's the lowest in the other methods too."]}, "structures": [{"species": "W(OMe)", "spin": "quartet", "⟨S²⟩_in_ωB97M-V": 3.8, "spins_relaxed": ["doublet", "quartet", "sextet"], "electronic_energies_of_other_low_spins_over_this_one_eV": {"sextet": {"ωB97M-V": 0.18, "PBE0-D3(BJ)": -0.22, "r²SCAN-D4": -0.33, "B2GP-PLYP-D3(BJ)": 0.13}}, "starts_relaxed": {"by the learned potential": 58, "by DFT": 15}, "in_ωB97X-D3(BJ)": {"parts": [{"part": "W", "count": 1, "Hirshfeld_charge_e": 0.09, "Hirshfeld_spin": 2.93}, {"part": "OMe", "count": 1, "distances_Å": {"W–O": 1.829}, "Hirshfeld_charge_e": -0.09, "Hirshfeld_spin": 0.07}], "zero_point_energy_eV": 1.128, "harmonic_wavenumbers_cm⁻¹": "98 189 651 1086 1162 1191 1473 1498 1500 3057 3139 3150", "atoms_Å": "W 0.000 0.000 0.000; C -0.403 1.736 -2.335; O -0.805 1.262 -1.051; H -0.221 2.810 -2.262; H 0.504 1.237 -2.684; H -1.215 1.548 -3.039"}}, {"species": "W(OMe)⁺", "spin": "quintet", "⟨S²⟩_in_ωB97M-V": 6.02, "spins_relaxed": ["singlet", "triplet", "quintet"], "electronic_energies_of_other_low_spins_over_this_one_eV": {"triplet": {"ωB97M-V": 0.27, "PBE0-D3(BJ)": 0.71, "r²SCAN-D4": 0.93, "B2GP-PLYP-D3(BJ)": 0.35}}, "starts_relaxed": {"by the learned potential": 32, "by DFT": 8}, "in_ωB97X-D3(BJ)": {"parts": [{"part": "W", "count": 1, "Hirshfeld_charge_e": 0.89, "Hirshfeld_spin": 3.92}, {"part": "OMe", "count": 1, "distances_Å": {"W–O": 1.79}, "Hirshfeld_charge_e": 0.11, "Hirshfeld_spin": 0.08}], "zero_point_energy_eV": 1.131, "harmonic_wavenumbers_cm⁻¹": "109 167 660 1062 1150 1181 1473 1480 1494 3086 3188 3202", "atoms_Å": "W 0.000 0.000 0.000; C -0.424 1.808 -2.360; O -0.751 1.218 -1.075; H -0.320 2.879 -2.197; H 0.499 1.381 -2.754; H -1.263 1.602 -3.022"}}, {"species": "W(OMe)⁻", "spin": "quintet", "⟨S²⟩_in_ωB97M-V": 6.07, "spins_relaxed": ["singlet", "triplet", "quintet", "septet"], "starts_relaxed": {"by the learned potential": 46, "by DFT": 8}, "in_ωB97X-D3(BJ)": {"parts": [{"part": "W", "count": 1, "Hirshfeld_charge_e": -0.6, "Hirshfeld_spin": 3.88}, {"part": "OMe", "count": 1, "distances_Å": {"W–O": 1.974}, "Hirshfeld_charge_e": -0.4, "Hirshfeld_spin": 0.12}], "zero_point_energy_eV": 1.09, "harmonic_wavenumbers_cm⁻¹": "30 177 494 1112 1170 1190 1468 1492 1503 2954 2994 3005", "atoms_Å": "W 0.000 0.000 0.000; C -1.329 2.676 0.077; O -0.814 1.650 -0.716; H -0.544 3.208 0.639; H -2.065 2.315 0.813; H -1.837 3.417 -0.561"}}], "notes_on_the_results": {"doubts": ["The spin–orbit shift, which is only rough for a transition metal's ions, is 0.35 eV for e⁻ + W(OMe) → W + OCH3⁻ (and over 0.3 eV for 3 more thresholds).", "The methods disagree on the spin of W(OMe): the sextet is lower in PBE0-D3(BJ) and r²SCAN-D4, by up to 0.33 eV. The relaxed W(OMe) is taken as the quartet in every method.", "The quintet of W lies too close to its septet to be sure of its spin.", "In PBE0-D3(BJ) and r²SCAN-D4 the adiabatic affinity is above the vertical detachment energy, by up to 0.28 eV in electronic energy, which a method's own lowest structures and states couldn't give. These are single points on ωB97X-D3(BJ)'s, so at least one of the two values is poor there."]}, "run_times": ["search over shapes, conformers and spins, with the learned potential OrbMol-v2 (6 atoms): 29 s on 4 vCPUs (AMD EPYC).", "ωB97X-D3(BJ) relaxations of a neutral species, with its vibrations, and its single points in four functionals and with spin–orbit coupling, and its ions at that structure, its Hartree–Fock orbitals and its dipole in small fields, in PySCF, 3 runs (1 to 6 atoms): 64 to 1,200 s each on 4 vCPUs (AMD EPYC).", "CCSD(T) in a quadruple-zeta basis, in PySCF, 6 runs (6 atoms): 169 to 361 s each on 8 vCPUs (AMD EPYC).", "search over the ions' shapes, conformers and spins, with the learned potential OrbMol-v2, 2 runs (5 to 6 atoms): 29 to 34 s each on 4 vCPUs (AMD EPYC).", "ωB97X-D3(BJ) relaxations of a cation, with its vibrations, and its single points in four functionals and with spin–orbit coupling, in PySCF, 3 runs (1 to 6 atoms): 51 to 689 s each on 4 vCPUs (AMD EPYC, Intel Xeon).", "ωB97X-D3(BJ) relaxations of an anion, with its vibrations, and its single points in four functionals and with spin–orbit coupling, in PySCF, 3 runs (1 to 6 atoms): 70 to 753 s each on 4 vCPUs (AMD EPYC).", "CCSD(T) in a quadruple-zeta basis, in PySCF, 6 runs (1 to 5 atoms): 11 to 64 s each on 4 vCPUs (AMD EPYC)."]}